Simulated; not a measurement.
{"formula": "HfNH", "space_group": "F-43m", "property": "band gap", "method": {"name": "HSE06, without phonons or spin–orbit coupling, but for the values that name the coupling", "program": "dft", "known_error": "In our tests on 150 semiconductors to which it gave 1 to 4 eV, HSE06 missed the measured gap by 0.3 eV on average, and was up to about 1 eV too narrow in ionic ones."}, "notes": ["HSE06's band edges were sought on its k-mesh, at points where the ground state's bands lie at or near their edges, and where its own levels pointed to a narrower gap. So a place that symmetry doesn't fix is usually taken from those bands, and is only rough.", "The change that spin–orbit coupling makes to the gap is from HSE06 made self-consistent with it.", "Coordinates of k are in the reciprocal axes of the conventional cell."], "values": {"band_gap_eV": 3.02, "gap_type": "indirect", "valence_top_at": "near k = (0.34, 0.34, 0.34)", "conduction_bottom_at": "near k = (0.38, 0, 0)", "least_direct_gap_eV": 3.31, "least_direct_gap_at": "near k = (0.39, 0.39, 0)", "band_gap_with_spin_orbit_eV": 3.02, "least_direct_gap_with_spin_orbit_eV": 3.22}, "structure": {"cell": {"a": 4.956}, "sites": [["Hf", "4a", 0, 0, 0], ["N", "4c", 0.25, 0.25, 0.25], ["H", "4d", 0.75, 0.75, 0.75]], "relaxed_in": "r²SCAN", "starting_structure": "a calculated one from the Open Quantum Materials Database"}, "ground_state": {"method": "r²SCAN", "program": "dft", "energy_above_hull_meV_per_atom": 0, "band_gap_eV": 2.4, "band_gap_with_spin_orbit_eV": 2.4, "magnetic_order": "none"}, "run_times": {"this_property": ["HSE06 single point with band energies, 2 runs (3 atoms): 6 s (5×5×5 k-mesh, bands at 2 k-points) and 8 s (7×7×7 k-mesh, bands at 5 k-points) on 16 vCPUs (AMD EPYC).", "HSE06+SOC single point with band energies (3 atoms, 5×5×5 k-mesh, bands at 2 k-points): 17 s on 16 vCPUs (AMD EPYC).", "Together these used 8.3 vCPU-minutes."]}}